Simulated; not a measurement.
{"formula": "Mn6Ga2C", "space_group": "P4/mmm", "property": "surface energy and work function", "of": {"face": "(0 0 1)", "terminations": ["MnGa, with 2 Mn at 1.88 Å beneath it as cut", "Mn2C, with MnGa at 1.92 Å beneath it as cut"]}, "method": {"name": "r²SCAN on a slab", "program": "dft", "known_error": "In our r²SCAN tests on four faces of Fe and Ni, work functions were 0.25 to 1.0 eV too low, and Fe's mean surface energy matched measurement; other magnets' are untested."}, "notes": ["The slab was started in the crystal's magnetic order, and no other was tried at the face.", "The surface stress is rough: in our test on one face of a metal, it went from 0.8 to 1.9 N/m with the mesh and the thickness.", "The moments are sizes, for each element's outermost atoms, however deep those lie. Each is within a sphere whose radius is about 0.4 of its atom's shortest bond, so a change in that bond at the face changes the value by that alone.", "The cut breaks 25.4 Mn–Ga (2.73 Å), 25.4 Mn–Mn (2.79 Å) and 6.4 Mn–C (1.96 Å) bonds per nm², for the two new faces together.", "The slab's two sides differ, so its energy and stress are their means, and any pair of numbers is in the order of the terminations.", "The slab is bare and stoichiometric. A learned potential (PET-OMat) chose its cut and starting positions, from which r²SCAN relaxed it, with its middle held. A reconstruction may have been missed, and no other thickness was tried.", "The remaining notes are on the crystal's structure and ground state.", "r²SCAN can give a metal moments that are too large, or that the real one lacks, and can choose the wrong order.", "r²SCAN's large moments on Mn made several metals' volumes over 5% too large in our tests."], "values": {"mean_surface_energy_J_per_m2": 1.55, "work_function_eV": [4.08, 4.37], "mean_tensile_surface_stress_averaged_over_directions_N_per_m": 1.2, "outer_atoms_move_out_from_slab_middle_A": [{"Ga": -0.23, "Mn": -0.04}, {"Mn": -0.04, "C": 0.14}], "moment_within_spheres_of_topmost_atoms_μB": [{"Mn": 4.19}, {"Mn": 3.06}], "their_moment_within_spheres_in_the_crystal_μB": [{"Mn": 2.91}, {"Mn": 2.87}]}, "structure": {"cell": {"a": 3.966, "c": 7.592}, "sites": [["Mn", "2e", 0, 0.5, 0.5], ["Mn", "2f", 0, 0.5, 0], ["Mn", "2g", 0, 0, 0.2581], ["Ga", "2h", 0.5, 0.5, 0.248], ["C", "1a", 0, 0, 0]], "relaxed_in": "r²SCAN", "starting_structure": "a calculated one, made by putting other elements into a structure from the Materials Project or the Crystallography Open Database and relaxing it with the learned potential PET-OMat", "slab": {"atoms": 18, "thickness_A": 15.2, "surface_cell": {"a": 3.97, "b": 3.97, "gamma": 90.0}}}, "ground_state": {"method": "r²SCAN", "program": "dft", "energy_above_hull_meV_per_atom": 1, "magnetic_order": "ferrimagnetic"}, "run_times": {"this_property": ["The learned potential PET-OMat, first guess at the structure, which DFT may not use (9 atoms): 7 s on 4 vCPUs (Intel Xeon).", "The learned potential PET-OMat, screening and relaxations of candidate slabs, 3 runs (at most 96 atoms): from 27 s (1 face) to 2.9 min (12 faces) on 16 vCPUs, summing to 4.5 min.", "r²SCAN relaxation in a fixed cell, 5 runs (spin-polarised, cell with vacuum): from 62 s (18 atoms, 100 k-points, 6 steps) to 8.0 min (54 atoms, 25 k-points, 7 steps) on 16 vCPUs (Intel Xeon), summing to 17 min.", "r²SCAN single point, 8 runs (spin-polarised): from 35 s (9 atoms, 1,904 k-points) to 5.7 min (54 atoms, 49 k-points, cell with vacuum) on 16 vCPUs (Intel Xeon), summing to 19 min.", "r²SCAN single point (9 atoms, 1,764 k-points, spin-polarised): 30 s on 4 vCPUs (AMD EPYC 9R45).", "Together these used 11 vCPU-hours.", "These runs were for 5 cuts of its faces together."]}}